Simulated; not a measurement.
{"formula": "Sr2Ag4Ga3Ge", "space_group": "P-4m2", "property": "Bader charges", "method": {"name": "r²SCAN, with Bader's analysis of the density", "program": "our DFT code", "known_error": "In our tests on over 100 crystals, our DFT code's and VASP's mean charges of an element differed by 0.01 e in the median, and by about 0.3 e at most, in perchlorates, where our DFT code's match a calculation with all the electrons."}, "notes": ["Sites are numbered by element in the order of the structure's list, and are given only where an element's atoms differ by 0.05 e or more.", "A Bader charge is not an oxidation state: in a salt it's usually smaller, and in an alloy it also counts how the atoms share the space.", "Our own script averages the atoms' charges, and gives any maximum of the density on a bond between two like atoms of a non-metal or metalloid to those atoms.", "Electrons between the atoms, as in an electride, count as an atom's unless the density has a maximum there."], "values": {"mean_charges_e": {"Sr": 1.42, "Ag": -0.59, "Ga": -0.04, "Ge": -0.36}, "charges_of_unlike_sites_e": {"Ag1": -0.55, "Ag2": -0.55, "Ag3": -0.63}, "mean_basin_volumes_Å3": {"Sr": 19.7, "Ag": 23.9, "Ga": 20.4, "Ge": 23.0}}, "structure": {"cell": {"a": 4.538, "c": 10.636}, "sites": [["Sr", "2g", 0, 0.5, 0.2547], ["Ag", "1a", 0, 0, 0], ["Ag", "1b", 0.5, 0.5, 0], ["Ag", "2g", 0, 0.5, 0.6327], ["Ga", "1c", 0.5, 0.5, 0.5], ["Ga", "2g", 0, 0.5, 0.8766], ["Ge", "1d", 0, 0, 0.5]], "relaxed_in": "r²SCAN", "starting_structure": "a calculated one from the Alexandria database"}, "ground_state": {"method": "r²SCAN", "program": "our DFT code", "energy_above_hull_meV_per_atom": 96, "magnetic_order": "none"}, "run_times": {"this_property": ["Our DFT code, r²SCAN single point with Bader charges (10 atoms, 384 k-points): 45 s on 4 vCPUs (AMD EPYC)."]}}